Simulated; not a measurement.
{"material": "amorphous SiO₂/largely crystalline HfO₂ with an oxide layer of 50% Ba and 50% La, at 3.6×10¹⁴ cations/cm²", "family": "thinner and thicker dipole layers between amorphous silica and largely crystalline hafnia", "design": {"dopant": "La", "codopant": "Ba", "share": 50, "cations": 4}, "added_cations_1e14_per_cm2": {"Ba": 1.81, "La": 1.81}, "method": "Learned potentials made this structure. NEP89 quenched the two films, and PET-MAD relaxed them, and then, with every mass set to 25 u, melted the middle of the stack at 5000 K, held it at 3200 K for 4.5 ps, cooled it to 1400 K in 9 ps and then to 100 K, and relaxed it. r²SCAN at 500 eV (PAW, Γ point, dipole correction) then relaxed it for up to 12 steps, towards 0.12 eV/Å. Atoms tagged 0 stayed where the potentials put them, and those tagged 2 moved as one body. The undoped stacks' and crystalline oxides' values were calculated beforehand in the DFT code, with the same PAW files. A threshold shift is the vacuum step of a blank, which is the same stack with a layer of HfO₂, less this stack's. The blank's layer has as many cations as this one. What HSE06 adds to the blank is taken from a blank with eight. No cell was tested for whether bonds still join the silica to the hafnia.", "check_against_measurements": "At this dose the method failed its check. With La, Al and Y, mean shifts from the blank were 0.165 V off, where predicting no shift gives 0.166, though the three came out in the measured order. From the stack with no layer, which wasn't the check's zero, they were 0.05 V off. The measured values were interpolated or scaled from other doses, and the other elements and quantities are unchecked at this one. No measured shift was compared for Ba. Measured with La alone, in other stacks: −55 mV for each 10¹⁴/cm² (Suarez-Segovia et al., IEEE Electron Device Letters), and −0.35 V from a cap of unknown dose (Sato et al., VLSI Symposium 2008).", "limits": "There is no silicon channel, gate metal or fixed charge, and the layer was put at the interface by hand. The potentials have no explicit long-range electrostatics. PET-MAD's energies favour large dipoles more than r²SCAN's do, so it probably exaggerates differences between layers. The slab's free faces can set its gap. The melt's height is fixed by an assumed volume for each oxide, which the added thickness mostly repeats.", "note": "This is one small glass. Its step scatters from glass to glass by 0.6 to 1.2 V, depending on the layer, so only the mean of many is a prediction. A state's shares are as the DFT code divides it among the atoms, and another division would give other shares.", "zero_of_the_shifts": "The blank only adds HfO₂ to HfO₂, which should shift nothing, yet its vacuum step lies 0.21 ± 0.05 V from that of the stack with no layer, for an unknown cause. So the zero of these shifts is unsure by about that much, and those from the blank were mostly more negative than the measured ones.", "threshold_shift_of_all_cells_V": {"mean": -0.642, "standard_error": 0.069, "cells": 128, "mean_from_the_stack_with_no_layer": -0.429}, "r2SCAN": {"vacuum_step_hafnia_less_silica_eV": -1.56, "slab_gap_eV": 4.264, "highest_filled_state_shares": {"O": 0.94, "Si": 0.01, "Hf": 0.02, "La": 0.02, "Ba": 0.0}, "lowest_empty_state_shares": {"O": 0.41, "Si": 0.01, "Hf": 0.41, "La": 0.12, "Ba": 0.04}, "threshold_shift_V": -0.292, "largest_force_left_eV_per_angstrom": 0.087, "dopants": {"Ba": {"effective_coordination_number": 4.72, "oxygen_bond_angstrom": 2.675, "share_of_its_oxygens_on_Si": 1.0, "share_of_its_oxygens_on_Hf": 0.1}, "La": {"effective_coordination_number": 4.43, "oxygen_bond_angstrom": 2.364, "share_of_its_oxygens_on_Si": 0.64, "share_of_its_oxygens_on_Hf": 0.45}}, "Si_O_Si_bridges": 42, "oxygens_on_one_Si": 12, "O_O_bonds": 0}, "structure_from_the_learned_potentials": {"cell_angstrom": [10.5, 10.5, 28.0], "elements": "O O O O Si O Si O O O O O Si O O Si Si Si O Si Si O O O Si O Si O O Si O O O Si O O O O O Si Si O O Si O O O O O Si Si O O O O O O Si Si O Si O O O Si Si O O Si O O Si O O Hf Hf O O O O O O O O O Hf Hf O Hf O Hf Hf Hf Hf O O Hf O Hf O O O O O O O O Hf Hf O Hf Hf Hf O O O Hf O O O O O O Hf O Hf O O O O O O Hf Hf O O O Hf O O O O Hf Hf O La La O O Ba O O Ba", "tags": "101100001101111010111001000011101101111100010001011101000000111001010010112112121122211212111222212212111212222211222221211211111212212111122212111111111", "positions_angstrom": [[1.382, 8.764, 12.609], [8.443, 6.073, 7.738], [6.601, 2.052, 10.203], [5.837, 0.19, 12.008], [9.724, 2.888, 8.22], [2.887, 0.908, 7.924], [4.263, 3.494, 6.892], [10.034, 6.24, 5.729], [0.688, 9.275, 10.079], [2.366, 0.355, 11.6], [4.219, 4.968, 6.225], [9.095, 6.392, 10.35], [3.425, 1.827, 9.107], [4.975, 6.4, 10.324], [1.521, 5.391, 13.19], [7.697, 0.242, 5.75], [1.891, 1.961, 11.468], [8.454, 5.959, 6.105], [8.728, 0.51, 11.819], [2.639, 4.916, 12.118], [5.491, 5.756, 11.759], [3.634, 6.554, 8.087], [2.22, 6.694, 5.923], [0.327, 2.071, 11.8], [1.938, 1.7, 6.838], [7.77, 4.581, 5.515], [6.352, 8.117, 6.009], [4.83, 7.526, 5.865], [7.503, 4.42, 9.444], [5.91, 0.604, 10.48], [8.424, 3.082, 11.638], [3.028, 2.708, 6.136], [8.908, 8.847, 8.973], [8.807, 5.411, 9.167], [8.655, 2.882, 7.032], [9.381, 1.878, 9.487], [6.434, 6.829, 12.457], [4.092, 5.526, 12.61], [2.13, 2.272, 9.93], [9.376, 1.798, 11.121], [7.491, 9.409, 8.393], [9.236, 10.458, 5.306], [0.541, 7.594, 7.823], [1.888, 9.272, 11.198], [6.641, 9.567, 5.277], [3.904, 3.24, 8.484], [10.012, 4.357, 8.854], [6.665, 9.891, 9.689], [6.643, 8.289, 7.592], [3.469, 6.704, 9.773], [7.146, 3.484, 10.68], [6.015, 10.393, 14.617], [7.672, 0.173, 7.384], [2.907, 5.169, 15.451], [0.144, 10.117, 7.591], [0.609, 8.67, 5.422], [5.844, 3.1, 6.721], [0.024, 8.908, 8.671], [0.727, 7.261, 6.223], [7.322, 1.73, 5.197], [1.557, 5.839, 14.803], [2.507, 5.601, 10.583], [3.026, 8.235, 10.434], [1.306, 0.767, 5.666], [0.179, 10.134, 5.96], [4.769, 0.083, 15.572], [0.671, 2.4, 7.639], [6.084, 4.232, 11.641], [3.73, 6.478, 6.489], [7.495, 7.1, 5.463], [4.443, 0.867, 9.864], [7.357, 3.101, 6.104], [10.408, 3.306, 17.112], [2.52, 10.391, 17.166], [7.44, 7.086, 22.374], [1.036, 3.372, 18.717], [10.345, 0.104, 17.045], [8.588, 1.836, 22.802], [2.766, 3.864, 17.813], [8.914, 3.588, 20.989], [7.564, 1.858, 18.655], [10.21, 8.892, 19.2], [3.338, 5.332, 22.8], [0.941, 3.583, 20.797], [0.902, 8.836, 22.755], [1.137, 0.076, 18.664], [8.968, 1.771, 17.019], [8.59, 8.834, 22.803], [6.56, 3.643, 18.586], [6.189, 3.588, 20.79], [3.768, 8.69, 17.629], [3.789, 2.034, 17.517], [1.076, 7.298, 18.653], [7.441, 3.586, 22.376], [3.344, 8.84, 22.799], [6.148, 8.838, 22.744], [4.78, 8.838, 21.269], [8.255, 7.038, 17.099], [10.032, 8.837, 21.28], [3.343, 1.837, 22.798], [8.795, 1.582, 15.085], [3.66, 3.586, 20.982], [7.553, 8.772, 18.966], [2.78, 6.809, 17.76], [2.284, 1.738, 18.886], [3.664, 7.087, 20.989], [2.645, 3.249, 12.174], [4.78, 1.838, 21.269], [7.444, 0.085, 22.376], [0.899, 1.838, 22.757], [10.031, 1.837, 21.281], [2.193, 3.585, 22.379], [6.517, 0.075, 18.688], [2.298, 8.866, 19.09], [8.913, 7.089, 20.984], [6.143, 5.337, 22.746], [2.193, 7.086, 22.38], [6.19, 7.085, 20.788], [0.942, 7.089, 20.796], [7.736, 5.284, 18.836], [3.663, 0.089, 20.982], [5.242, 7.088, 17.078], [5.112, 10.487, 17.2], [2.198, 0.086, 22.381], [3.822, 9.236, 15.407], [6.581, 6.959, 18.641], [0.323, 8.018, 16.944], [10.269, 1.754, 19.163], [5.053, 1.817, 19.091], [0.896, 5.341, 22.748], [5.121, 5.337, 19.072], [8.586, 5.339, 22.799], [4.777, 5.336, 21.271], [4.027, 5.328, 17.074], [6.147, 1.839, 22.743], [5.045, 8.835, 19.146], [0.093, 5.387, 18.811], [9.287, 5.167, 17.068], [0.13, 5.512, 15.569], [8.916, 0.086, 20.99], [0.942, 0.085, 20.8], [6.191, 0.086, 20.79], [9.019, 8.888, 17.526], [10.027, 5.34, 21.275], [1.856, 7.424, 14.846], [1.358, 9.444, 15.126], [7.289, 1.488, 13.546], [3.998, 1.502, 15.524], [7.925, 3.707, 16.864], [4.644, 8.563, 13.02], [7.812, 10.434, 17.083], [5.185, 3.581, 17.069], [8.765, 8.208, 11.796]]}, "structure_after_r2SCAN": {"cell_angstrom": [10.5, 10.5, 28.0], "elements": "O O O O Si O Si O O O O O Si O O Si Si Si O Si Si O O O Si O Si O O Si O O O Si O O O O O Si Si O O Si O O O O O Si Si O O O O O O Si Si O Si O O O Si Si O O Si O O Si O O Hf Hf O O O O O O O O O Hf Hf O Hf O Hf Hf Hf Hf O O Hf O Hf O O O O O O O O Hf Hf O Hf Hf Hf O O O Hf O O O O O O Hf O Hf O O O O O O Hf Hf O O O Hf O O O O Hf Hf O La La O O Ba O O Ba", "tags": "101100001101111010111001000011101101111100010001011101000000111001010010112112121122211212111222212212111212222211222221211211111212212111122212111111111", "positions_angstrom": [[1.265, 8.646, 12.575], [8.443, 6.073, 7.738], [6.716, 2.108, 10.029], [5.902, 0.399, 11.97], [9.724, 2.888, 8.22], [2.887, 0.908, 7.924], [4.263, 3.494, 6.892], [10.034, 6.24, 5.729], [0.702, 9.266, 10.066], [2.451, 0.184, 11.587], [4.219, 4.968, 6.225], [9.321, 6.496, 10.275], [3.431, 1.826, 9.099], [5.006, 6.351, 10.335], [1.591, 5.05, 13.094], [7.697, 0.242, 5.75], [1.977, 1.795, 11.47], [8.454, 5.959, 6.105], [8.773, 0.443, 11.774], [2.769, 4.694, 12.053], [5.557, 5.659, 11.749], [3.634, 6.554, 8.087], [2.22, 6.694, 5.923], [0.416, 1.923, 11.83], [1.938, 1.7, 6.838], [7.77, 4.581, 5.515], [6.352, 8.117, 6.009], [4.83, 7.526, 5.865], [7.58, 4.55, 9.574], [5.991, 0.712, 10.416], [8.506, 3.01, 11.657], [3.028, 2.708, 6.136], [8.906, 8.864, 8.975], [8.887, 5.476, 9.173], [8.655, 2.882, 7.032], [9.445, 1.871, 9.494], [6.524, 6.741, 12.399], [4.163, 5.383, 12.583], [2.11, 2.158, 9.929], [9.46, 1.732, 11.122], [7.491, 9.409, 8.393], [9.236, 10.458, 5.306], [0.541, 7.594, 7.823], [1.868, 9.144, 11.194], [6.641, 9.567, 5.277], [3.904, 3.24, 8.484], [10.012, 4.357, 8.854], [6.654, 9.905, 9.687], [6.643, 8.289, 7.592], [3.491, 6.584, 9.765], [7.251, 3.475, 10.694], [6.352, 9.966, 14.459], [7.672, 0.173, 7.384], [3.077, 4.708, 15.311], [0.144, 10.117, 7.591], [0.609, 8.67, 5.422], [5.844, 3.1, 6.721], [0.024, 8.908, 8.671], [0.727, 7.261, 6.223], [7.322, 1.73, 5.197], [1.724, 5.424, 14.707], [2.604, 5.401, 10.534], [2.984, 8.082, 10.458], [1.306, 0.767, 5.666], [0.179, 10.134, 5.96], [5.094, -0.428, 15.424], [0.671, 2.4, 7.639], [6.15, 4.136, 11.669], [3.73, 6.478, 6.489], [7.495, 7.1, 5.463], [4.5, 0.923, 9.846], [7.357, 3.101, 6.104], [10.652, 2.8, 16.986], [2.821, 9.904, 17.03], [7.72, 6.549, 22.231], [1.306, 2.854, 18.574], [10.628, -0.425, 16.896], [8.868, 1.299, 22.658], [3.025, 3.34, 17.658], [9.194, 3.05, 20.846], [7.823, 1.34, 18.531], [10.486, 8.369, 19.066], [3.618, 4.795, 22.656], [1.22, 3.046, 20.653], [1.181, 8.298, 22.611], [1.42, -0.448, 18.525], [9.236, 1.251, 16.919], [8.869, 8.297, 22.659], [6.799, 3.117, 18.438], [6.469, 3.051, 20.646], [4.049, 8.148, 17.456], [4.052, 1.498, 17.373], [1.352, 6.764, 18.515], [7.72, 3.049, 22.232], [3.624, 8.302, 22.655], [6.428, 8.3, 22.6], [5.06, 8.301, 21.125], [8.469, 6.518, 16.971], [10.312, 8.299, 21.136], [3.623, 1.299, 22.655], [9.028, 1.091, 14.994], [3.939, 3.049, 20.838], [7.823, 8.236, 18.849], [3.048, 6.271, 17.627], [2.55, 1.222, 18.741], [3.944, 6.55, 20.846], [2.848, 3.026, 12.127], [5.059, 1.301, 21.125], [7.723, -0.452, 22.232], [1.179, 1.3, 22.613], [10.311, 1.3, 21.138], [2.473, 3.048, 22.236], [6.789, -0.454, 18.556], [2.578, 8.34, 18.908], [9.192, 6.552, 20.84], [6.423, 4.8, 22.603], [2.473, 6.549, 22.236], [6.47, 6.548, 20.644], [1.222, 6.552, 20.652], [7.996, 4.752, 18.702], [3.943, -0.448, 20.839], [5.494, 6.553, 16.933], [5.411, 9.963, 17.048], [2.478, -0.451, 22.237], [4.147, 8.745, 15.219], [6.832, 6.433, 18.492], [0.555, 7.461, 16.841], [10.544, 1.218, 19.01], [5.318, 1.292, 18.941], [1.176, 4.803, 22.604], [5.382, 4.799, 18.919], [8.866, 4.802, 22.655], [5.057, 4.799, 21.127], [4.26, 4.8, 16.889], [6.427, 1.302, 22.599], [5.314, 8.302, 18.983], [0.349, 4.858, 18.703], [9.509, 4.644, 16.981], [0.325, 5.047, 15.483], [9.196, -0.451, 20.846], [1.222, -0.452, 20.656], [6.471, -0.452, 20.646], [9.274, 8.347, 17.409], [10.307, 4.802, 21.131], [2.041, 7.001, 14.736], [1.599, 9.045, 15.032], [7.396, 1.376, 13.593], [4.312, 0.988, 15.372], [8.155, 3.18, 16.726], [4.844, 8.611, 12.638], [8.093, 9.908, 16.978], [5.435, 3.056, 16.9], [8.88, 8.181, 11.852]]}, "run_times": ["melt and quench of 2 cells with the learned potential PET-MAD, 64 runs (153 atoms): 1,863 to 4,908 s each on 4 vCPUs (AMD EPYC, Intel Xeon).", "r²SCAN relaxation, 128 runs (153 atoms): 119 to 816 s each on 16 vCPUs (AMD EPYC, Intel Xeon).", "HSE06 single point, 4 runs (153 atoms): 329 to 444 s each on 16 vCPUs (AMD EPYC)."]}